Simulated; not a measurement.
{"formula": "ZrNi9Zn2", "space_group": "R-3m", "property": "magnetic ground state among collinear orders", "method": {"name": "r²SCAN", "program": "dft", "known_error": "On metals of V to Ni other than oxides and halides in our tests, it told rightly whether a magnet has a net moment or is an antiferromagnet in 82 of 96, made strong magnets' net moments 14% too large on average, and gave moments to 13 of 22 that have no magnetic order. Its competing phases and elements may have used any of our builds. Put on one zero, their energies agreed within 0.13 meV per atom in nine of ten, but about one magnetic run in fifty ended in another state."}, "notes": ["The moments are spins alone, and a site's is that within a sphere whose radius is about 0.4 of its atom's shortest bond.", "A label such as Ni1 counts that element's sites, in the structure's order.", "Moments that are too large can reverse the polarisation's sign, as they do in iron.", "In our tests r²SCAN made most magnetic metals' net moments too large, a few by over half. A weak moment can be several times too large, and even a large one may not be real."], "caution": "Some of these results are doubtful; see the notes after them.", "structure": {"cell": {"a": 4.685, "c": 22.972}, "sites": [["Zr", "3a", 0, 0, 0], ["Ni", "3b", 0, 0, 0.5], ["Ni", "6c", 0, 0, 0.3344], ["Ni", "18h", 0.1645, 0.8355, 0.248], ["Zn", "6c", 0, 0, 0.144]], "relaxed_in": "r²SCAN", "starting_structure": "a calculated one from the Alexandria database"}, "values": {"magnetic_order": "ferromagnetic", "kind_of_order_is_decided_in_this_method": false, "net_moment_μB_per_formula_unit": 2.85, "magnetisation_T": 0.23, "site_moments_μB": {"Zr": -0.08, "Ni1": 0.33, "Ni2": 0.31, "Ni3": 0.4}, "spin_polarisation_at_fermi_level_percent": -53, "list_of_orders": [{"order": "parallel spins", "energy_meV_per_magnetic_atom": 0}, {"order": "spins opposed in none of the Ni3–Ni3 pairs at 3.92 Å and all at 3.98 Å (0.4 μB on only 8/9 of the Ni)", "energy_meV_per_magnetic_atom": 4.2}, {"order": "spins opposed in all of the Ni3–Ni3 pairs at 3.92 Å and none at 3.98 Å (0.3 μB on only 7/9 of the Ni)", "energy_meV_per_magnetic_atom": 10.3}, {"order": "no moments", "energy_meV_per_magnetic_atom": 13.5}]}, "ground_state": {"method": "r²SCAN", "program": "dft", "energy_above_hull_meV_per_atom": 95}, "notes_on_the_results": {"notes": ["By their coarse meshes of k-points, the list's energies can be several meV off.", "The polarisation is averaged over about 0.1 eV, and is negative since it favours the minority spin.", "Another structure of this formula, one from Alexandria in space group P4/mmm, lies 60 meV per atom below the crystal.", "The magnetic order is undecided, since the lowest states are too close to rank with confidence. One of them has opposed spins and no net moment, and the values are for another. DFT often gives a metal weak moments that the real one lacks, so this one's may not be real.", "This is the lowest state found from 13 collinear starts. The list's distances and energies, per Ni, are from rougher runs with fewer k-points, on the structure relaxed from parallel spins. With the two compared states relaxed and with the full k-points, the best other state lies 3.2 meV per Ni higher."]}}